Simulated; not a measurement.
{"formula": "LaS", "space_group": "P6_3/mmc", "property": "band gap", "method": {"name": "HSE06, without phonons or spin–orbit coupling", "program": "dft", "known_error": "In our tests HSE06 left no gap in two magnets that are measured to have one of about 1 eV or more."}, "notes": ["The calculation keeps the crystal's symmetry, so it could miss a gap that needs orbitals or charges to order, or atoms to pair."], "caution": "The crystal's structure or ground state is in some doubt; see the notes after the results.", "values": {"band_gap_eV": 0.0, "sizes_of_the_largest_moments_within_atomic_spheres_μB": {"La": 0.15}}, "measured": ["Measured on LaS (Fm-3m): band gap 0 eV (a metal, no gap)."], "structure": {"cell": {"a": 4.067, "c": 7.147}, "sites": [["La", "2c", "1/3", "2/3", 0.25], ["S", "2a", 0, 0, 0]], "relaxed_in": "r²SCAN+rVV10", "starting_structure": "a calculated one from the Open Quantum Materials Database"}, "ground_state": {"method": "r²SCAN+rVV10", "program": "dft", "energy_above_hull_meV_per_atom": 65, "band_gap_eV": 0.0, "magnetic_order": "antiferromagnetic"}, "notes_on_the_results": {"notes": ["The remaining notes are on the crystal's structure and ground state.", "The crystal lies 65 meV per atom above another structure of this formula, a measured one (COD 1539531) in space group Fm-3m.", "Only some starts reach its moments, and DFT often gives such a metal moments that the real one lacks, so this one's may not be real."]}, "run_times": {"this_property": ["HSE06 single point with band energies (4 atoms, 196 k-points, bands at 5 k-points, spin-polarised): 33 s on 16 vCPUs (Intel Xeon)."]}}